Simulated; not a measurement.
{"formula": "TiN", "space_group": "Fm-3m", "property": "sound speeds, the Debye temperature, and rough estimates of the thermal conductivity", "method": {"name": "Christoffel's equation for sound, starting from the crystal as relaxed in revPBE", "program": "dft", "run_in": "revPBE", "by_quantity": ["Debye temperature, longitudinal speed of sound, transverse speed of sound: revPBE, from the elastic constants"], "in_general": "The elastic constants, from strained cells in the ground state's own method, give the speeds and the Debye temperature. Cahill's model gives the conductivity of a glass, and Slack's formula a rough one for the crystal, with no scattering calculated and the anharmonicity guessed from Poisson's ratio. In our test on 51 measured crystals, with r²SCAN's elastic constants, Slack's was typically off by a factor of 2.6, either way. The ground state's own program gives the stresses. Our own scripts fit the elastic constants to them, and apply the published formulas."}, "values": {"longitudinal_sound_speed_of_a_polycrystal_in_km/s": 9.8, "shear_sound_speed_of_a_polycrystal_in_km/s": 5.84, "Debye_mean_of_the_sound_speeds_in_km/s": 6.46, "highest_sound_speed_in_any_direction_in_km/s": 10.23, "lowest_sound_speed_in_any_direction_in_km/s": 5.52, "acoustic_impedance_of_a_polycrystal_in_MRayl": 51.9, "Debye_temperature_from_the_elastic_constants_in_K": 901, "least_lattice_thermal_conductivity_at_300_K_by_Cahill's_model_in_W/(m_K)": 1.68, "lattice_thermal_conductivity_at_300_K_by_Slack's_formula_in_W/(m_K)": null}, "structure": {"cell": {"a": 4.266}, "sites": [["Ti", "4a", 0, 0, 0], ["N", "4b", 0.5, 0.5, 0.5]], "relaxed_in": "revPBE", "starting_structure": "a measured one from the Crystallography Open Database"}, "notes_on_the_results": {"notes": ["Sound, from the elastic constants by the DFT code's revPBE: in a polycrystal 9.80 km/s lengthwise and 5.84 in shear, from a bulk modulus of 267 GPa, a shear modulus of 181 GPa and a density of 5.29 g/cm³. Its acoustic impedance is 51.9 MRayl.", "The three waves' speeds in km/s are 10.23, 5.52 and 5.52 along a. Over all directions they range from 5.52 to 10.23.", "Debye temperature: 901 K, from a mean speed of 6.46 km/s, which is over the single crystal's directions and weights the slowest waves most.", "Cahill's model gives 1.68 W/(m K) at 300 K for the conductivity that its lattice would have as a glass, which is roughly the least that it could have.", "In revPBE it is a metal, whose electrons carry and scatter heat, so Slack's estimate is left out."]}, "run_times": {"this_calculation": ["revPBE relaxation in a fixed cell for the elastic constants, 2 runs (2 atoms, 27×27×27 k-mesh, 1 step): 3 s each on 16 vCPUs (Intel Xeon)."]}}